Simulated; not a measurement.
{"property": "energy of a planar fault", "host": "GaSb", "host_structure": "zinc-blende", "fault": "intrinsic stacking fault on (1 1 1)", "condition": "−3% of normal strain", "series": ["The intrinsic stacking fault on (1 1 1) in zinc-blende GaSb, by normal strain"], "definition": "The energy is the excess over the perfect crystal, for each unit of the fault's area. The strain lies along the normal, with the plane's lattice held. Every functional's energy is at r²SCAN's constant normal stress, and counts the work done against that, which is most of the strain's effect, so their agreement on it says little.", "method": "r²SCAN, with plane waves and PAW, in a periodic cell of 28 atoms with no vacuum, and one fault in its 48 Å. The stacking defines the structure, so none was searched for. The atoms and the cell relaxed along the normal, keeping the threefold symmetry. The plane waves faded out smoothly about a cutoff of 360 eV, with Gaussian smearing of 0.01 eV, and energies are taken to zero width. It was relaxed on 6×6×1 k-points, and its energy is on 11×11×1. The DFT code's search for lower electronic states ran on each final structure, and included magnetic ones. HSE06, PBEsol and LDA repeated it as single points on r²SCAN's structures, at 300, 300 and 300 eV. The structures were scaled by 0.997 for PBEsol and 0.986 for LDA, which brings the pure host to that functional's own volume. HSE06 took the coarser mesh, and its energies add r²SCAN's change from that to the finer one. TASK gave band edges alone. There is no spin–orbit coupling, and no vibration or temperature. Neighbours are listed out to 3.24 Å, or to 1.22 times the nearest one's distance if that is more.", "known_errors": "Against measured intrinsic, I2 and single Shockley faults in 20 semiconductors, the median error was 10% (6 mJ/m²) in r²SCAN, 11% in HSE06, 18% in PBEsol and 29% in LDA. r²SCAN missed by a factor of 1.7 to 4.6 in ZnO, where it was low, and in GaN, InN, BeO, ZnS and ZnSe, where it was high. Other stackings' energies weren't checked. Cells half as long again moved 14 faults' energies by 1.2 mJ/m² (0.5%) on average, and at most by 9 (2.5%). The effect of strain or of carriers hasn't been checked against measurements.", "fault_energy_mJ_per_m2": {"r2SCAN": 64.8, "HSE06": 56.7, "PBEsol": 59.3, "LDA": 61.5}, "agreement": "The methods agree on the sign. They span 8.1, or 13% of their mean size.", "band_edges": {"about": "These are one-electron levels of the repeated cell, with no exciton. Each shift is from the perfect crystal's edge, aligned by the atoms' potentials midway between faults, and a narrowing over the gap means that the bands overlap. r²SCAN looked for the edges at the crystal's valleys and along lines of the plane's zone, and the other functionals took its best k-points, which are in the cell's first two reciprocal vectors. A share is a level's within 4 Å of a fault's middle, where 21% of the atoms lie. A level that the fault binds weakly or repels depends on the faults' spacing, and on the field that their steps of potential leave between them. A shift away from the gap comes from the repetition, and a lone fault has none. Against 12 measured falls of an exciton's energy at stacking faults, HSE06's narrowing had a median error of 23% (0.03 eV). It was within 15% for six of seven faults in 4H-SiC and 78% too large for the (4,1) fault, and 31 to 52% too small in GaN, ZnO and GaAs. Other boundaries' levels weren't checked. Cells half as long again moved five narrowings by 0.02 eV (14%) on average, and more than doubled 3C-SiC's, which is polar.", "HSE06": {"perfect_gap_eV": 0.619, "narrowing_eV": 0.104, "last_filled_level": {"shift_eV": -0.008, "share_near_a_fault": 0.21, "k_in_the_plane": [0.0, 0.0]}, "first_empty_level": {"shift_eV": -0.112, "share_near_a_fault": 0.84, "k_in_the_plane": [0.0, 0.0]}}, "r2SCAN": {"perfect_gap_eV": 0.308, "narrowing_eV": 0.091, "last_filled_level": {"shift_eV": -0.006, "share_near_a_fault": 0.21, "k_in_the_plane": [0.0, 0.0]}, "first_empty_level": {"shift_eV": -0.096, "share_near_a_fault": 0.82, "k_in_the_plane": [0.0, 0.0]}}, "TASK": {"perfect_gap_eV": 0.718, "narrowing_eV": 0.099, "last_filled_level": {"shift_eV": -0.008, "share_near_a_fault": 0.2, "k_in_the_plane": [0.0, 0.0]}, "first_empty_level": {"shift_eV": -0.107, "share_near_a_fault": 0.84, "k_in_the_plane": [0.0, 0.0]}}, "agreement_on_the_narrowing": "The methods agree on the sign. They span 0.013, or 13% of their mean size."}, "rise_in_an_electron's_potential_energy_across_the_fault_towards_the_cation_face_eV": {"r2SCAN": -0.019, "HSE06": -0.018, "PBEsol": -0.018, "LDA": -0.02}, "at_the_fault_r2SCAN": {"energy_for_each_cell_of_the_plane_meV": 65.9, "area_of_that_cell_ang2": 16.28, "on_the_coarser_mesh_mJ_per_m2": 64.7, "expansion_along_the_normal_ang": 0.05, "layers_by_cubic_or_hexagonal_stacking": "cccccchhcccccc", "nearest_inequivalent_atoms": [{"element": "Sb", "height_ang": -3.88, "stacking": "cubic", "neighbours_ang": "1 Ga at 2.607, 3 Ga at 2.638", "bader_charge_e": -0.38}, {"element": "Ga", "height_ang": -3.04, "stacking": "hexagonal", "neighbours_ang": "1 Sb at 2.624, 3 Sb at 2.638", "bader_charge_e": 0.38}, {"element": "Sb", "height_ang": -0.42, "stacking": "hexagonal", "neighbours_ang": "1 Ga at 2.624, 3 Ga at 2.641", "bader_charge_e": -0.39}, {"element": "Ga", "height_ang": 0.42, "stacking": "hexagonal", "neighbours_ang": "1 Sb at 2.623, 3 Sb at 2.641", "bader_charge_e": 0.38}, {"element": "Sb", "height_ang": 3.04, "stacking": "hexagonal", "neighbours_ang": "1 Ga at 2.623, 3 Ga at 2.639", "bader_charge_e": -0.38}, {"element": "Ga", "height_ang": 3.88, "stacking": "cubic", "neighbours_ang": "1 Sb at 2.606, 3 Sb at 2.639", "bader_charge_e": 0.38}]}, "perfect_crystal_r2SCAN": {"space_group": "F-43m (216)", "unstrained_cell_to_which_the_indices_refer": {"a_ang": 6.132, "b_ang": 6.132, "c_ang": 6.132, "alpha": 90.0, "beta": 90.0, "gamma": 90.0}, "bulk_modulus_at_fixed_shape_and_sites_GPa": 54, "unstrained_gap_eV": 0.42, "stress_xx_yy_zz_GPa_tension_positive": [-0.9, -0.9, -3.6], "atoms": [{"element": "Sb", "neighbours_ang": "1 Ga at 2.609, 3 Ga at 2.636", "bader_charge_e": -0.38}, {"element": "Ga", "neighbours_ang": "1 Sb at 2.609, 3 Sb at 2.636", "bader_charge_e": 0.38}]}, "structure_r2SCAN": {"space_group": "P3m1 (156)", "cell_ang": [[4.336, 0.0, 0.0], [2.168, 3.755, 0.0], [0.0, 0.0, 48.131]], "atoms_ang": ["Ga 0.000 0.000 -0.026", "Sb 0.000 0.000 2.583", "Ga 4.336 2.504 3.408", "Sb 4.336 2.504 6.017", "Ga 2.168 1.252 6.842", "Sb 2.168 1.252 9.451", "Ga 0.000 0.000 10.276", "Sb 0.000 0.000 12.885", "Ga 4.336 2.504 13.710", "Sb 4.336 2.504 16.319", "Ga 2.168 1.252 17.144", "Sb 2.168 1.252 19.751", "Ga 0.000 0.000 20.584", "Sb 0.000 0.000 23.208", "Ga 2.168 1.252 24.049", "Sb 2.168 1.252 26.672", "Ga 0.000 0.000 27.505", "Sb 0.000 0.000 30.112", "Ga 4.336 2.504 30.936", "Sb 4.336 2.504 33.545", "Ga 2.168 1.252 34.370", "Sb 2.168 1.252 36.979", "Ga 0.000 0.000 37.804", "Sb 0.000 0.000 40.413", "Ga 4.336 2.504 41.238", "Sb 4.336 2.504 43.847", "Ga 2.168 1.252 44.672", "Sb 2.168 1.252 47.281"]}, "run_times": ["r²SCAN relaxation of the perfect crystal, in the DFT code (2 atoms): 9 s on 8 vCPUs (AMD EPYC).", "r²SCAN relaxation of a fault, with single points of it and of the perfect crystal, in the DFT code (28 atoms): 280 s on 16 vCPUs (Intel Xeon 6975P-C).", "HSE06 single points on r²SCAN's structures, in the DFT code (28 atoms): 638 s on 16 vCPUs (AMD EPYC 9755).", "PBEsol search for the perfect crystal's volume, in the DFT code (2 atoms): 5 s on 8 vCPUs (AMD EPYC).", "PBEsol single points on r²SCAN's structures, in the DFT code (28 atoms): 123 s on 16 vCPUs (Intel Xeon 6975P-C).", "LDA search for the perfect crystal's volume, in the DFT code (2 atoms): 4 s on 8 vCPUs (AMD EPYC).", "LDA single points on r²SCAN's structures, in the DFT code (28 atoms): 149 s on 16 vCPUs (Intel Xeon 6975P-C).", "TASK single points on r²SCAN's structures, in the DFT code (28 atoms): 507 s on 16 vCPUs (AMD EPYC 9755)."]}